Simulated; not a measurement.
{"formula": "BaSrGe", "space_group": "P4/nmm", "property": "refractive index and optical absorption", "method": {"name": "r²SCAN by independent particles, moved to HSE06's gap, without excitons, local fields, phonons or spin–orbit coupling", "program": "dft"}, "notes": ["Optical spectrum by independent particles, in the DFT code with r²SCAN, without excitons, local fields, phonons or spin–orbit coupling. Every transition is moved up by 0.17 eV, which makes the least direct gap 0.27 eV, as in HSE06. That is also its band gap."], "caution": "Some of these results are doubtful; see the notes after them.", "values": {"refractive_index_at_589_nm": null, "onset_of_direct_absorption_at_1_per_μm_eV": null}, "structure": {"origin_choice": 2, "cell": {"a": 5.279, "c": 8.106}, "sites": [["Ba", "2c", 0.25, 0.25, 0.3736], ["Sr", "2a", 0.75, 0.25, 0], ["Ge", "2c", 0.25, 0.25, 0.7723]], "relaxed_in": "r²SCAN", "starting_structure": "a calculated one, made by putting other elements into a structure from the Materials Project or the Crystallography Open Database and relaxing it with the learned potential PET-OMat"}, "ground_state": {"method": "r²SCAN", "program": "dft", "energy_above_hull_meV_per_atom": 35, "magnetic_order": "none"}, "notes_on_the_results": {"notes": ["The unshifted direct gap is under 0.15 eV. The dipoles grow as one over that gap, and a shift doesn't shrink them, so the absorption near the edge can be far too high. So none of the figures in these notes is given as a value.", "The transition across r²SCAN's least direct gap, at Γ, is allowed: its Kane energy 2|p|²/m is 1.80 eV, as a mean over polarisations (2.7 across c and 0.00 along c). That is summed over the 2 transitions within about 0.03 eV of the lowest.", "Averaged over polarisations, absorption reaches 1 per μm (10⁴ cm⁻¹) at 0.28 eV, which is 0.01 eV above the band gap of 0.27 eV, and 10 per μm at 1.47 eV. At 589 nm (2.10 eV) it is 47 per μm.", "Some polarisation reaches 1 per μm at 0.27 eV, and at 1.01 eV all of them do, a spread of 0.74 eV. By axis, it is first reached at 0.27 eV across c and 1.01 eV along c.", "Up to 7 eV, the mean ε₂, smoothed by 0.1 eV, has peaks of 5.0 at 0.4 eV, 21 at 2.3 eV and 14 at 3.3 eV.", "With the ions held, the mean permittivity is 16.27 in the static limit, for a long-wave index of 4.03 and a birefringence of 0.179. At 589 nm the mean refractive index is 4.22 (4.12 across c and 4.59 along c), with a birefringence of 0.466. That photon's energy lies above the direct gap, so the index there is the real part of a complex one, and can change fast with the wavelength. The mean index doesn't rise from 656 nm to 486, where it is 4.64 and 2.89, so it has no Abbe number.", "Sunlight (AM1.5G) offers 69.0 mA/cm² above the band gap of 0.27 eV, of which a film 500 nm thick on a mirror, with no reflection at its front, absorbs 67.7. With only the radiative loss of a perfect absorber with that gap, the film's efficiency would be 3.7%.", "The shift exceeds the gap that it corrects, so the strength of the absorption near the edge is uncertain.", "The remaining notes are on the crystal's structure and ground state.", "The crystal lies 35 meV per atom above another structure of this formula, one built by analogy with a form of BaCaGe, in space group Pnma.", "In r²SCAN, a gap as narrow as this crystal's is often half the real one, or less."], "on_the_method": {"known_error": "Our tests don't cover a spectrum that fails its checks."}}, "run_times": {"this_property": ["HSE06 single point with band energies, 3 runs (6 atoms, 64 k-points): from 12 s (bands at 3 k-points) to 17 s (bands at 4 k-points) on 16 vCPUs (AMD EPYC), summing to 43 s.", "r²SCAN single point with independent-particle optics (6 atoms, 256 k-points, 93 bands, k·p interpolation between the k-points): 43 s on 4 vCPUs (AMD EPYC).", "r²SCAN single point with independent-particle optics (6 atoms, 256 k-points, 1 k-point for the optics, 29 empty bands): 14 s on 4 vCPUs (AMD EPYC).", "Together these used 15 vCPU-minutes."]}}